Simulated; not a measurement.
{"guest": "W", "face": "Mo(100)", "about": "W in place of Mo, from the face inwards. That bears on whether it gathers at the face of a growing film of Mo, or is buried in it.", "method": "Plane-wave PAW DFT in VASP 6.6.1, with its usual datasets at 450 eV. rev-vdW-DF2 made the structures, from the proposals of the learned potential PET-MAD. RPBE, BEEF-vdW and r²SCAN+rVV10 are single points on those, with all lengths scaled to each one's own lattice. The face is an ideal one, in a small cell with no other defect, and energies are electronic unless they say otherwise. The slab is Mo56, 9.3 Å thick with its lowest 16 atoms held, in a cell of 0.79 nm² by 22.9 Å. Its k-mesh is 3×3 for structures and 4×4 shifted for energies, which are extrapolated from a Gaussian smearing of 0.2 eV, and have a dipole correction. The slab's runs have no spin, and each state was tested for a magnet from one start in rev-vdW-DF2. Against rev-vdW-DF2's, lengths are +0.9% in RPBE, +0.6% in BEEF-vdW, +0.0% in r²SCAN+rVV10. The guest is counted from solid W, and the atom that it replaces from solid Mo.", "search": "One Mo atom was replaced in each of 4 of its planes. At each site, PET-MAD relaxed 32 starts up to 1.5 Å off the site, and DFT the lowest one or two that stayed within 2.4 Å of it and left the other atoms on theirs. Any structure in which whole planes of the film had slid was set aside, even if lower, since these values are for the unfaulted film. The guest may be lower between the atoms, on top of the face, or where a neighbour has filled the site, none of which is sought here, and nor is any barrier.", "known_errors": ["Our check against measurements, mostly quoted ones, had only lone atoms in pure metals, with no halogen and only two on a lattice site. It added the interstitials' zero-point energies. For the deepest H's energy against the enthalpy of solution in the bulk, in 14 cases (H), rev-vdW-DF2 was off by a mean 0.11 eV (24% of their mean size), and by 21% in the changes between them, which met our mark. The first figure is 42% in RPBE, 52% in BEEF-vdW and 23% in r²SCAN+rVV10. For the face's state against the deepest, beside the enthalpy of segregation, in 15 cases (C, S, Si and H), rev-vdW-DF2 was off by a mean 0.29 eV (23% of their mean size), and by 56% in the changes between them, which missed our mark. The first figure is 25% in RPBE, 25% in BEEF-vdW and 30% in r²SCAN+rVV10. Those on a lattice site were off by 0.70 eV (50%) and 0.75 eV (79%), against measurements that we had marked beforehand as weak.", "In random samples, the differences between a case's states and tops moved by a mean 0.01 eV (1% of their mean size) and at most 0.10 eV, in 174 cases, with two more k-points each way in rev-vdW-DF2. Lone atoms' formation energies then moved by a mean 0.01 eV (1% of their mean size) and at most 0.14 eV, in 171 cases. The Bader charges' grid wasn't tested.", "Our DFT code, a second code with its own datasets, differed on the energies between states and tops by a mean 0.02 eV (1% of their mean size) and at most 0.14 eV, in 122 cases, and in r²SCAN+rVV10 by a mean 0.02 eV (1% of their mean size) and at most 0.15 eV, in 122 cases. It didn't repeat the formation energies.", "On lattice sites, a larger slab moved those differences in rev-vdW-DF2 by a mean 0.11 eV (13% of their mean size) and at most 0.53 eV, in 18 cases, and the formation energies by a mean 0.09 eV (5% of their mean size) and at most 0.59 eV, in 20 cases.", "Between the atoms, a larger slab moved those differences in rev-vdW-DF2 by a mean 0.08 eV (4% of their mean size) and at most 0.37 eV, in 9 cases, and the formation energies by a mean 0.05 eV (4% of their mean size) and at most 0.20 eV, in 9 cases.", "With three times the starts, on the same potential, 1 of 119 states and 1 of 15 tops were new or over 0.05 eV lower."], "sites": [{"site_under_the_outermost_atoms_Å": 0.0, "the_guest_lies": "in the site", "formation_energy_eV": {"rev-vdW-DF2": 0.37, "RPBE": 0.4, "BEEF-vdW": 0.42, "r²SCAN+rVV10": 0.44, "range": "0.07 eV, 17% of their mean size", "signs": "agree"}, "energy_over_that_at_4.6_Å_eV": {"rev-vdW-DF2": 0.36, "RPBE": 0.38, "BEEF-vdW": 0.4, "r²SCAN+rVV10": 0.41, "range": "0.05 eV, 13% of their mean size", "signs": "agree"}, "in_rev-vdW-DF2": {"move_off_the_site_Å": 0.3, "height_over_the_clean_face's_outermost_atoms_Å": -0.01, "nearest_neighbours_Å": {"Mo": [2.5, 2.66, 2.66, 2.81, 2.83, 2.83, 3.03]}, "bader_charge_e": -0.19, "largest_move_of_a_film_atom_Å": 0.34, "it_and_its_neighbours_Å": "W 0.00 0.00 -0.01; Mo 0.00 2.05 -1.45; Mo 2.23 -0.24 -1.45; Mo -2.23 -0.24 -1.44; Mo 0.00 -2.41 -1.44; Mo 2.20 1.77 0.01; Mo -2.21 1.77 0.01; Mo 0.00 -0.21 -3.03"}}, {"site_under_the_outermost_atoms_Å": 1.4, "the_guest_lies": "in the site", "formation_energy_eV": {"rev-vdW-DF2": 0.03, "RPBE": 0.03, "BEEF-vdW": 0.04, "r²SCAN+rVV10": 0.04, "range": "0.01 eV, of values near zero", "signs": "too near zero to tell"}, "energy_over_that_at_4.6_Å_eV": {"rev-vdW-DF2": 0.01, "RPBE": 0.01, "BEEF-vdW": 0.02, "r²SCAN+rVV10": 0.02, "range": "0.01 eV, of values near zero", "signs": "too near zero to tell"}, "in_rev-vdW-DF2": {"move_off_the_site_Å": 0.04, "height_over_the_clean_face's_outermost_atoms_Å": -1.44, "nearest_neighbours_Å": {"Mo": [2.52, 2.66, 2.67, 2.72, 2.74, 2.74, 2.75, 2.8, 3.11, 3.11, 3.15]}, "bader_charge_e": -0.06, "largest_move_of_a_film_atom_Å": 0.31, "it_and_its_neighbours_Å": "W 0.00 0.00 -1.44; Mo 0.00 -2.05 0.01; Mo 2.22 -0.24 0.01; Mo -2.22 -0.24 0.01; Mo 0.00 2.21 -3.03; Mo 2.23 -0.03 -3.03; Mo -2.23 -0.03 -3.03; Mo 0.00 -2.25 -3.03; Mo 0.00 2.40 0.00; Mo 2.23 2.17 -1.44; Mo -2.23 2.17 -1.44; Mo 0.00 -0.03 -4.60"}}, {"site_under_the_outermost_atoms_Å": 3.0, "the_guest_lies": "in the site", "formation_energy_eV": {"rev-vdW-DF2": -0.01, "RPBE": 0.0, "BEEF-vdW": 0.0, "r²SCAN+rVV10": 0.01, "range": "0.02 eV, of values near zero", "signs": "too near zero to tell"}, "energy_over_that_at_4.6_Å_eV": {"rev-vdW-DF2": -0.02, "RPBE": -0.02, "BEEF-vdW": -0.02, "r²SCAN+rVV10": -0.02, "range": "0.00 eV, of values near zero", "signs": "too near zero to tell"}, "in_rev-vdW-DF2": {"move_off_the_site_Å": 0.0, "height_over_the_clean_face's_outermost_atoms_Å": -3.03, "nearest_neighbours_Å": {"Mo": [2.72, 2.72, 2.72, 2.73, 2.73, 2.74, 2.74, 2.75, 3.03, 3.14, 3.14, 3.15, 3.15, 3.15]}, "bader_charge_e": -0.08, "largest_move_of_a_film_atom_Å": 0.01, "it_and_its_neighbours_Å": "W 0.00 0.00 -3.03; Mo 2.22 0.00 -4.60; Mo -0.01 2.23 -4.60; Mo -0.01 -2.23 -4.60; Mo -2.23 0.00 -4.60; Mo -2.21 0.00 -1.44; Mo -0.03 2.23 -1.44; Mo -0.03 -2.23 -1.44; Mo 2.24 0.00 -1.44; Mo 0.20 0.00 -0.01; Mo 2.22 2.23 -3.03; Mo 2.22 -2.23 -3.03; Mo 0.00 0.00 -6.18; Mo -2.24 2.23 -3.03; Mo -2.24 -2.23 -3.03"}}, {"site_under_the_outermost_atoms_Å": 4.6, "the_guest_lies": "in the site", "formation_energy_eV": {"rev-vdW-DF2": 0.02, "RPBE": 0.02, "BEEF-vdW": 0.02, "r²SCAN+rVV10": 0.02, "range": "0.00 eV, of values near zero", "signs": "too near zero to tell"}, "in_rev-vdW-DF2": {"move_off_the_site_Å": 0.0, "height_over_the_clean_face's_outermost_atoms_Å": -4.59, "nearest_neighbours_Å": {"Mo": [2.72, 2.73, 2.73, 2.73, 2.74, 2.74, 2.74, 2.74, 3.14, 3.15, 3.15, 3.15, 3.15, 3.16]}, "bader_charge_e": -0.13, "largest_move_of_a_film_atom_Å": 0.01, "it_and_its_neighbours_Å": "W 0.00 0.00 -4.59; Mo -2.22 0.00 -3.03; Mo 0.00 -2.23 -3.03; Mo 0.00 2.23 -3.03; Mo 2.23 0.00 -3.03; Mo -2.23 0.00 -6.18; Mo 0.00 2.23 -6.18; Mo 0.00 -2.23 -6.18; Mo 2.23 0.00 -6.18; Mo 0.00 0.00 -7.73; Mo 2.23 2.23 -4.60; Mo 2.23 -2.23 -4.60; Mo -2.23 -2.23 -4.59; Mo -2.23 2.23 -4.59; Mo 0.02 0.00 -1.44"}}], "doubts": ["Some of these results are doubtful; see the notes after them."], "notes_on_the_results": {"doubts": ["The state at 0.0 Å has a whole plane of the film shifted sideways by 0.3 Å, so its energy may depend on the slab's size."]}, "run_times": ["rev-vdW-DF2 single points on a crystal at several volumes in VASP, 2 runs (1 atoms): 353 to 403 s each on 16 vCPUs (AMD EPYC).", "RPBE single points on a crystal at several volumes in VASP, 2 runs (1 atoms): 21 to 25 s each on 16 vCPUs (AMD EPYC).", "BEEF-vdW single points on a crystal at several volumes in VASP, 2 runs (1 atoms): 228 to 420 s each on 16 vCPUs (AMD EPYC, Intel Xeon).", "r²SCAN+rVV10 single points on a crystal at several volumes in VASP, 2 runs (1 atoms): 94 s each on 16 vCPUs (AMD EPYC).", "a search with the learned potential PET-MAD, 5 runs (56 atoms): 61 to 85 s each on 16 vCPUs (AMD EPYC).", "rev-vdW-DF2 relaxation of a slab in VASP, with the learned potential PET-MAD choosing the steps, 8 runs (56 atoms): 1,848 to 3,651 s each on 16 vCPUs (AMD EPYC, Intel Xeon).", "rev-vdW-DF2 single point on a slab in VASP, with Bader's charges by critic2, 5 runs (56 atoms): 662 to 1,481 s each on 16 vCPUs (AMD EPYC).", "RPBE, BEEF-vdW and r²SCAN+rVV10 single points on a slab in VASP, 5 runs (56 atoms): 3,743 to 5,653 s each on 16 vCPUs (AMD EPYC, Intel Xeon).", "rev-vdW-DF2 test for spin in VASP, 5 runs (56 atoms): 2,577 to 19,312 s each on 16 vCPUs (AMD EPYC)."]}